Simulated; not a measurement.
{"formula": "ThRu4B4", "space_group": "I4_1/acd", "property": "electric field gradients and quadrupole couplings", "method": {"name": "r²SCAN", "program": "dft", "known_error": "In our tests on 74 crystals, 83 quadrupole couplings of various elements lay typically 10% from the measured ones, and within 25% four times in five, though small ones can be far off."}, "notes": ["The gradients are for atoms at rest. Vzz is the tensor's principal value of largest size. A coupling is the size of eQVzz/h, for the isotope's tabulated quadrupole moment Q (Stone, IAEA, INDC(NDS)-0833, 2021).", "Spin–orbit coupling is left out, which can move the gradients at and beside Th. In our tests it moved some heavy elements' by next to nothing, and Bi's in Bi₂Se₃ by over half.", "We haven't compared a gradient at Th with measurement, so the known error doesn't cover it."], "caution": "Some of these results are doubtful; see the notes after them.", "values": {"sites": {"Th": {"Vzz_1e21_V_per_m2": -8.73, "asymmetry": 0.54, "isotope": "229Th", "quadrupole_coupling_size_MHz": 657, "highest_NQR_line_MHz": 187}, "Ru": {"Vzz_1e21_V_per_m2": 5.08, "asymmetry": 0.8, "isotope": "101Ru", "quadrupole_coupling_size_MHz": 56.5, "highest_NQR_line_MHz": 15.4}, "B": {"Vzz_1e21_V_per_m2": 0.41, "asymmetry": 0.59, "Vzz_axis": "at 68° to its shortest bond (to B)", "isotope": "11B", "quadrupole_coupling_size_MHz": 0.403, "highest_NQR_line_MHz": 0.213}}}, "structure": {"origin_choice": 2, "cell": {"a": 7.534, "c": 15.165}, "sites": [["Th", "8b", 0, 0.25, 0.125], ["Ru", "32g", 0.1142, 0.1045, 0.4362], ["B", "32g", 0.1467, 0.0837, 0.2928]], "relaxed_in": "r²SCAN", "starting_structure": "a calculated one from the Materials Project"}, "ground_state": {"method": "r²SCAN", "program": "dft", "energy_above_hull_meV_per_atom": 0, "magnetic_order": "none"}, "notes_on_the_results": {"notes": ["By Löwdin's projections, B's p orbital along the axis of Vzz holds 0.82 electrons, and the two across it 0.85 each on average. These counts move charge from anions to cations, so they compare only between sites with like neighbours, and to about 0.03 electron. In our tests an imbalance of under 0.2 electron followed the gradient poorly.", "At Th and Ru, a coarser mesh of k-points may change the gradient by up to a quarter, or by 0.04 × 10²¹ V/m² where it is small.", "Where the asymmetry is near 1, Vzz's sign and axis say little."]}, "run_times": {"this_property": ["r²SCAN single point with electric field gradients, 2 runs (36 atoms): 14 s (147 k-points) and 17 s (245 k-points) on 16 vCPUs (AMD EPYC).", "r²SCAN single point (36 atoms, 200 k-points): 28 s on 16 vCPUs (AMD EPYC).", "Together these used 16 vCPU-minutes."]}}